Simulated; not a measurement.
{"formula": "C12H10CuN2O6", "space_group": "Cc", "property": "band gap and magnetic moments under pressure", "method": {"name": "r²SCAN+rVV10, from cells of slightly less and more volume with the shape and atoms relaxed, at 0 K", "program": "dft", "known_error": "In our tests of r²SCAN on nine mostly stiff crystals without moments, the gap's dE/d ln V was on average 1.0 eV from the measured one and its dE/dP 7 meV per GPa, though a soft crystal's error per GPa can be many times that, and those tests say nothing of a magnet's slopes."}, "notes": ["Its molecules, chains or layers are only weakly bound to one another, so the modulus, and any slope per GPa, is rough.", "The remaining notes are on the crystal's structure and ground state.", "r²SCAN binds monovalent Cu in oxides too weakly against divalent Cu and the metal, by about 0.1 eV for each Cu atom in our test against measurement. So it makes Cu₂O unstable against CuO and Cu, though the real one is stable.", "Without a U, the gap in r²SCAN+rVV10 of a compound with moments on an open d shell can be several times too narrow.", "r²SCAN+rVV10 can choose the wrong magnetic order, or give one to a crystal that really has none."], "caution": "Some of these results are doubtful; see the notes after them.", "values": {"gap_slope_with_pressure_meV_per_GPa": 13.6, "gap_slope_with_log_volume_eV": -0.27, "least_direct_gap_slope_with_log_volume_eV": -0.32, "log_moment_slope_with_log_volume": null, "hydrostatic_bulk_modulus_GPa": 20.1}, "structure": {"cell": {"a": 11.277, "b": 8.283, "c": 12.259, "beta": 94.66}, "sites": [["N", "4a", 0, 0.0162, 0], ["N", "4a", 0.0096, 0.0227, 0.3213], ["H", "4a", 0.0412, 0.318, 0.0558], ["H", "4a", 0.1274, 0.4147, 0.5437], ["H", "4a", 0.1358, 0.2092, 0.7311], ["H", "4a", 0.2088, 0.1743, 0.2424], ["H", "4a", 0.1924, 0.1522, 0.4954], ["H", "4a", 0.2198, 0.4844, 0.7182], ["H", "4a", 0.2397, 0.1197, 0.1237], ["H", "4a", 0.3372, 0.134, 0.4476], ["H", "4a", 0.3048, 0.2991, 0.5314], ["H", "4a", 0.3549, 0.1078, 0.9115], ["Cu", "4a", 0.0147, 0.0283, 0.1616], ["C", "4a", 0.0336, 0.0807, 0.9053], ["C", "4a", 0.0814, 0.3509, 0.9818], ["C", "4a", 0.0827, 0.2417, 0.895], ["C", "4a", 0.1304, 0.4964, 0.4752], ["C", "4a", 0.1309, 0.2927, 0.7988], ["C", "4a", 0.181, 0.4497, 0.3801], ["C", "4a", 0.1787, 0.4454, 0.7907], ["C", "4a", 0.2685, 0.2177, 0.4675], ["C", "4a", 0.3938, 0.2808, 0.0571], ["C", "4a", 0.4151, 0.2152, 0.789], ["C", "4a", 0.4507, 0.3698, 0.973], ["C", "4a", 0.4574, 0.3449, 0.8626], ["O", "4a", 0.1795, 0.1132, 0.178], ["O", "4a", 0.2359, 0.3053, 0.3689], ["O", "4a", 0.341, 0.1497, 0.0337], ["O", "4a", 0.3645, 0.0897, 0.8305], ["O", "4a", 0.3992, 0.3466, 0.151], ["O", "4a", 0.4266, 0.227, 0.6902]], "relaxed_in": "r²SCAN+rVV10", "starting_structure": "a measured one from the Crystallography Open Database"}, "ground_state": {"method": "r²SCAN+rVV10", "program": "dft", "energy_above_hull_meV_per_atom": 211, "band_gap_eV": 1.11, "magnetic_order": "antiferromagnetic"}, "notes_on_the_results": {"notes": ["With 2% less and more volume (steps of 0.02 in ln V), and the shape and atoms relaxed, in the same magnetic order, the pressure changes by +0.44 and −0.37 GPa, which is a bulk modulus of 20.1 GPa. Each 1% of volume changes a by 0.72%, b by 0.19% and c by 0.07%, and the angles too.", "The r²SCAN+rVV10 gap changes by +7 meV when squeezed and by −4 meV when stretched, so dE/d ln V is −0.27 eV and dE/dP is 13.6 meV per GPa.", "The least direct gap changes by +8 meV when squeezed and by −5 meV when stretched, so its dE/d ln V is −0.32 eV and its dE/dP is 15.7 meV per GPa.", "The moments are too weak for a slope, at 0.035 μB per atom. From the squeezed cell to the stretched one, the integral of the spin density's size is 0.035, 0.035 and 0.035 μB per atom.", "A slope of under 1 eV in the volume is within the method's error, so even its sign is unsure.", "The remaining notes are on the crystal's structure and ground state.", "Its volume ends 5% smaller than in the measured structure from which it began. The calculation leaves out thermal and zero-point expansion."]}, "run_times": {"this_property": ["r²SCAN+rVV10 relaxation in a fixed cell, 9 runs (62 atoms, 72 k-points, spin-polarised): from 2.8 min (6 steps) to 5.1 min (11 steps) on 16 vCPUs (AMD EPYC), summing to 36 min.", "r²SCAN+rVV10 single point with band energies, 3 runs (62 atoms, 72 k-points, spin-polarised): from 1.7 min (bands at 24 k-points) to 2.5 min (bands at 83 k-points) on 16 vCPUs (AMD EPYC), summing to 6.0 min.", "Together these used 11 vCPU-hours."]}}